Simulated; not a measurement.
{"formula": "Li2Ag(CO3)2", "space_group": "P-1", "property": "relaxed structure and formation energy", "method": {"name": "r²SCAN", "program": "dft", "known_error": "On oxides and halides in our tests, it missed measured formation enthalpies by 0.07 eV per atom and volumes by 1% on average. Its competing phases and elements may have used any of our builds. Put on one zero, their energies agreed within 0.13 meV per atom in nine of ten, but about one magnetic run in fifty ended in another state."}, "notes": ["A learned potential took the relaxation's first steps, and DFT finished it. No distortion of lower symmetry was looked for, except any that an order of spins or orbitals brings, so the crystal may be unstable against one.", "The hull is built from a list of measured and predicted phases of these elements, in the same method. Most of those were relaxed by a learned potential and then loosely by DFT, which in a few left the potential's cell as it was.", "In our tests the cohesive energies of 22 transition metals missed by 0.4 eV per atom on average, and a compound carries its elements' errors in proportion.", "A label such as O1 counts that element's sites, in the structure's order.", "The formation energy is relative to bcc Li, fcc Ag, graphite and O₂ molecules.", "Our list of phases has no other structure of this formula, so none was compared.", "Its gap is called direct or indirect in the zone of the magnetic cell, which is twice as large as the crystal's primitive cell and folds its bands.", "r²SCAN can choose the wrong magnetic order, or give one to a crystal that really has none."], "caution": "Some of these results are doubtful; see the notes after them.", "values": {"formation_energy_eV_per_atom": -1.514, "energy_above_hull_meV_per_atom": 9, "cohesive_energy_eV_per_atom": 5.0, "band_gap_eV": 0.74, "gap_is_direct": false, "least_direct_gap_eV": 0.93, "density_g_per_cm3": 3.39, "volume_Å3_per_atom": 10.78, "magnetic_order": "antiferromagnetic", "kind_of_order_is_decided_in_this_method": false, "net_moment_μB_per_formula_unit": 0.0, "dimensions_of_bonding": 3, "is_polar": false, "nearest_neighbours_Å": {"C–O": 1.27, "Li–O": 1.91, "Ag–O": 2.16}, "neighbours": {"Li": "4 O at 1.91 to 2.00 Å [LiO₄ tetrahedron, angles 97 to 124°]", "Ag": "6 O (2 at 2.16, 2 at 2.19 and 2 at 2.79 Å) [AgO₆ octahedron, uneven bonds, angles 83 to 97°; 2 more O at 3.25 Å]", "C": "3 O (1 at 1.27 and 2 at 1.29 Å)", "O1": "1 C at 1.29 Å, 1 Li at 1.91 Å and 1 Ag at 2.16 Å", "O2": "1 C at 1.27 Å, 2 Li at 1.92 and 2.00 Å and 1 Ag at 2.79 Å", "O3": "1 C at 1.29 Å, 1 Li at 1.93 Å and 1 Ag at 2.19 Å"}, "shortest_distances_of_other_pairs_Å": {"Li–Li": 2.61, "Ag–C": 3.04, "Li–Ag": 3.4}, "lowest_mixture_of_other_formulas": [{"formula": "Li2CO3", "space_group": "C2/c", "share_of_atoms": 0.545, "formation_energy_eV_per_atom": -2.024, "structure_is_from": "the Materials Project"}, {"formula": "Ag2CO3", "space_group": "P2_1/m", "share_of_atoms": 0.273, "formation_energy_eV_per_atom": -0.85, "structure_is_from": "the Materials Project"}, {"formula": "CO2", "space_group": "Pa-3", "share_of_atoms": 0.136, "formation_energy_eV_per_atom": -1.365, "structure_is_from": "the Materials Project"}, {"formula": "O2", "space_group": "C2/m", "share_of_atoms": 0.045, "formation_energy_eV_per_atom": -0.028, "structure_is_from": "the Materials Project"}], "energy_above_that_mixture_meV_per_atom": 9}, "structure": {"cell": {"a": 4.785, "b": 4.951, "c": 5.837, "alpha": 77.01, "beta": 83.84, "gamma": 61.64}, "sites": [["Li", "2i", 0.2914, 0.463, 0.6486], ["Ag", "1a", 0, 0, 0], ["C", "2i", 0.3624, 0.2162, 0.2527], ["O", "2i", 0.0877, 0.2334, 0.233], ["O", "2i", 0.373, 0.4459, 0.3078], ["O", "2i", 0.3856, 0.0335, 0.7788]], "relaxed_in": "r²SCAN", "before_relaxation": {"source": "a calculated one from the Alexandria database", "space_group": "P-1", "cell": {"a": 4.835, "b": 5.043, "c": 6.099, "alpha": 78.59, "beta": 83.37, "gamma": 62.4}, "sites": [["Li", "2i", 0.2981, 0.4518, 0.6527], ["Ag", "1a", 0, 0, 0], ["C", "2i", 0.3573, 0.216, 0.2544], ["O", "2i", 0.0819, 0.2399, 0.228], ["O", "2i", 0.3709, 0.4359, 0.321], ["O", "2i", 0.3962, 0.0289, 0.7837]]}}, "notes_on_the_results": {"notes": ["Through its 4 O, Li shares an edge with 1 Li, and corners with 4 Ag and 4 C. Through its 6 O, Ag shares corners with 8 Li and 6 C. Through its 3 O, C shares corners with 4 Li and 3 Ag.", "The magnetic order is undecided, since the lowest states are too close to rank with confidence.", "The gap depends on the order: in r²SCAN and on the same k-points, another state, with a net moment of 1.0 μB per formula unit, has a gap that is 0.09 eV narrower.", "Without a U, the gap in r²SCAN of a compound with moments on an open d shell can be several times too narrow."]}, "run_times": {"relaxation_and_ground_state": ["The learned potential PET-MAD, first guess at the structure, which DFT may not use (11 atoms): 10 s on 4 vCPUs (Intel Xeon).", "r²SCAN single point, 2 runs (11 atoms): 18 s (168 k-points, light settings) and 22 s (80 k-points, spin-polarised) on 4 vCPUs (Intel Xeon).", "r²SCAN single point, 15 runs (spin-polarised): from 5 s to 33 s (both of those: 22 atoms, 90 k-points, light settings) on 16 vCPUs, summing to 2.7 min.", "r²SCAN relaxation (11 atoms, 168 k-points, spin-polarised, 9 steps): 28 s on 16 vCPUs (Intel Xeon).", "r²SCAN single point with band energies, 3 runs (22 atoms, 192 k-points, spin-polarised): from 11 s (bands at 59 k-points) to 50 s (bands at 305 k-points) on 16 vCPUs, summing to 72 s.", "Together these used 73 vCPU-minutes."]}}